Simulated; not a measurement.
{"formula": "BaSc2Te4", "space_group": "Pnma", "property": "point defect", "of": {"defect": "Sc on Ba's site"}, "method": {"name": "r²SCAN+rVV10 supercell at one k-point, searched from several starting structures in PBEsol, corrected for its size, and set against HSE06's band edges", "program": "VASP 6.6.1, with our DFT code for the band edges and the permittivity, and pydefect 0.10.1 for the correction"}, "notes": ["Charges from +1 to −1 were calculated, in a supercell of 84 atoms whose images lie 12.9 Å apart. There, at one mean-value k-point, away from Γ, VASP relaxed twelve defect structures with PBEsol, and then, with r²SCAN+rVV10, the best at each charge that the defect held. A relaxation stops, often at its first step in the second functional, once it is predicted to gain under 4 meV more in the first or 8 meV in the second, and that gain is counted. One that runs out of steps may have up to 50 meV left. The size correction (after Kumagai and Oba) uses a static permittivity of 16 to 20 by axis.", "Only the nearest neighbours are listed, so longer bonds may be left out.", "The remaining notes are on the crystal's structure and ground state.", "Without spin–orbit coupling, a narrow gap in r²SCAN+rVV10 of a compound of Sb, Te, Hg or Tl can be too wide as well as too narrow.", "With spin–orbit coupling a gap in r²SCAN+rVV10 is usually too narrow, so it needn't be nearer the real one than the gap without."], "caution": "Some of these results are doubtful; see the notes after them.", "structure": {"cell": {"a": 13.349, "b": 4.284, "c": 15.595}, "sites": [["Ba", "4c", 0.2374, 0.25, 0.1718], ["Sc", "4c", 0.0561, 0.25, 0.3904], ["Sc", "4c", 0.0804, 0.25, 0.9035], ["Te", "4c", 0.0882, 0.25, 0.5738], ["Te", "4c", 0.297, 0.25, 0.8502], ["Te", "4c", 0.3781, 0.25, 0.5264], ["Te", "4c", 0.4716, 0.25, 0.2845]], "relaxed_in": "r²SCAN+rVV10", "starting_structure": "a calculated one from the Materials Project"}, "values": {"stable_charges": null, "transition_levels": null, "formation_energy_with_fermi_level_at_valence_band_top_eV": null, "formation_energy_with_fermi_level_in_mid_gap_eV": null}, "ground_state": {"method": "r²SCAN+rVV10", "program": "our DFT code", "energy_above_hull_meV_per_atom": 0, "magnetic_order": "none"}, "notes_on_the_results": {"notes": ["The band edges are HSE06's, by our DFT code, 1.0 eV apart. Aligned by the mean electrostatic potential, HSE06's valence-band top lies 0.18 eV below r²SCAN+rVV10's, and its conduction-band bottom 0.20 eV above r²SCAN+rVV10's, whose gap is 0.65 eV with the supercell's settings. These values leave out spin–orbit coupling, which narrows the ground state's gap by 0.22 eV. Unless it is said below, a deep level stays put while those edges move, so its depth changes by that edge's shift.", "The defect's levels aren't settled, since at a charge of −1 a run didn't finish or didn't settle.", "The study goes on without counting those runs of the defect, so none of the numbers below is settled. As the Fermi level rises through the gap, the defect's charge goes from +1 to 0. (+1/0) lies 0.82 eV above the valence-band top and 0.22 eV below the conduction-band bottom.", "At a charge of +1, it has 5 Te at 2.78 to 3.13 Å and 1 Sc at 3.70 Å, where Ba had 8 Te at 3.48 to 3.61 Å and 1 Sc at 4.18 Å (of which 3 Te are now 4.21 to 4.41 Å away), and lies 1.0 Å off the site. At a charge of 0, with one unpaired electron and 62% of the atoms' spin on one Sc, it has 5 Te at 2.89 to 3.19 Å and 1 Sc at 3.59 Å, where Ba had 8 Te at 3.48 to 3.61 Å and 1 Sc at 4.18 Å (of which 3 Te are now 4.07 to 4.20 Å away), and lies 0.8 Å off the site.", "Formation energy, not settled: 0.96 eV with the Fermi level in mid-gap (0.44 eV at the valence-band top and 1.27 eV at the conduction-band bottom), under the conditions of growth that favour the defect most, with chemical potentials, counted from the elements at 0 K, of −1.20 eV for Sc and −2.67 eV for Ba, in equilibrium with solid Sc₃Te₄ (structure by analogy). Under the conditions that favour it least, it costs 0.92 eV more.", "At a charge of 0 the defect can capture a hole from the valence-band top, which frees 0.82 eV. Its luminescence isn't settled, since its levels aren't, so these numbers are only for information. The atoms then move, by 3.4 amu^½ Å in mass-weighted distance, and give 0.27 eV to phonons, so the emission peaks at 0.55 eV. Of that relaxation, 0.08 eV is the correction for the cell's size, mostly for the ions' polarisation beyond it. The motion and its forces are only those within the cell. By the forces that set off that motion, the phonons' mean energy is 21 meV, and so the Huang–Rhys factor is 13. That makes the band 0.18 eV wide at half its height in the cold, and 0.28 eV at 300 K. The two states' parabolas cross 0.29 eV up, which is the classical barrier to capture without light. Any error in HSE06's gap passes into these energies.", "At a charge of −1 at least one starting structure didn't settle, or rearranged the whole cell, and is left out. Where Sc has a partly filled d or f shell, its levels are less sure, since r²SCAN misplaces such a shell. At a charge of −1 the extra electrons spread widely from each of the search's usual starting structures that settled in PBEsol, whose conduction band lies too low. So four distorted starting structures were relaxed again at a k-point where that band lies 0.35 eV higher. None gave a settled structure with those electrons localised in the gap. A DX centre isn't ruled out.", "The remaining notes are on the crystal's structure and ground state.", "The ground state's band edges weren't searched for again with spin–orbit coupling, so its gap with that may be too wide."], "on_the_method": {"known_error": "This sort of defect wasn't checked systematically, but donors' levels deeper than 0.1 eV were 0.4 eV from measured ones on average, and anion vacancies' 0.6 eV; formation energies were 0.5 eV off for Schottky and Frenkel pairs, nearly all in halides, and a like calculation of neutral oxygen vacancies was 0.8 eV off."}}, "run_times": {"this_property": ["Our DFT code, r²SCAN single point, 2 runs (28 atoms): 23 s (12 k-points) and 91 s (60 k-points) on 4 vCPUs (Intel Xeon).", "Our DFT code, r²SCAN single point with band energies (28 atoms, 24 k-points, bands at 63 k-points): 4 s on one H100 GPU.", "Our DFT code, r²SCAN single point with band energies (28 atoms, 24 k-points, bands at 4 k-points): 67 s on 4 vCPUs (Intel Xeon Platinum 8375C).", "Our DFT code, HSE06 single point with band energies (28 atoms, 10 k-points, bands at 1 k-point): 4.8 min on 32 vCPUs (AMD EPYC).", "Our DFT code, r²SCAN single point with band energies (28 atoms, 24 k-points, bands at 4 k-points): 16 s on 16 vCPUs (AMD EPYC).", "Our DFT code, r²SCAN DFPT Γ-point phonons, permittivity and Born charges with their ground state (28 atoms, 60 k-points, further k-points of its own for the field's response): 9.6 min on 16 vCPUs (AMD EPYC).", "pydefect, finite-size charge corrections, 22 runs: 2 to 3 s each on 4 vCPUs, summing to 52 s.", "Its runs, timed or not, include those on the perfect crystal, and any on an element, but not those behind its hull of competing phases."]}}